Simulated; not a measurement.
{"material": "RhBi on 4H-SiC(0001)", "family": "contacts to silicon carbide", "design": {"semiconductor": "4H-SiC", "face": "(0001)", "contact": "RhBi"}, "name": "RhBi on 4H-SiC(0001)", "semiconductor": "4H-SiC", "semiconductor_face": "(0001)", "contact": "RhBi", "contact_structure": "relaxed from COD 9008914", "contact_space_group": "P6_3/mmc", "spin": "none, so any magnetic order is left out", "terminating_element": null, "segregated_element": null, "method": "Periodic cells of alternating semiconductor and contact, each with two interfaces and its own orientation of the contact, which takes the strain. The learned potential PET-MAD chose each cell's endings and arrangement. Our DFT code then relaxed all but the semiconductor's middle in r²SCAN (PAW, 480 eV). A barrier joins r²SCAN's Fermi level to the bulk's HSE06 band edges through the electrostatic potential in that middle, with spin–orbit coupling in the valence edge. It is the named face's, and the interface energy is the mean of that face's and the opposite one's. The interface energy is against the bulk semiconductor and the strained contact, whose strain energy is the learned potential's, at the chemical potentials given, which are in the middle of any range that is left free, and against the pure element for any added atoms. That with no reservoir has each cell at the potentials that favour it least, of those that the two crystals allow. A relaxation has settled once its forces are under 0.12 eV/Å and the next step promises under 0.03 eV, or once they are under 0.35 eV/Å and two steps have gained under 0.03 eV.", "check_against_measurements": {"summary": "This method failed its comparison with measurements on such contacts. Against 8 published barriers of cleanly laid or reacted contacts on bare 6H-SiC, it was 0.39 eV off (root mean square), and 0.18 eV too high on average. Seven more, on oxygen-covered 3C-SiC, were 0.71 eV too low. Over all 15, the difference between two contacts was 0.51 eV off, which is worse than the 0.41 eV of predicting none, and had the right sign in only 12 of 23 pairs that differ by 0.2 eV or more. Most compounds, and interface energies, are unchecked. The calculated gaps are 0.11 to 0.14 eV under the measured ones in Hara's thesis (Kyoto University). So these values are this method's, and aren't known to be a real contact's.", "properties": {}}, "notes": ["with one cell, the barrier is that of the arrangement found, and another search could give a different one", "on this polar face the barrier is rough, as the potential's slope in the semiconductor's middle is followed in a straight line to the face", "every interface is clean and at 0 K; the search lets the outer 3 to 4 Å of each crystal mix, which for a reactive metal can take up most or all of the contact, as that may be only 11 Å thick", "the search is short and can miss the lowest arrangement, and the barriers have no image lowering or band bending", "the k-mesh is shifted to leave out the zone's centre, so states at a band's very edge aren't sampled; a negative barrier means that the Fermi level lies in the band, and its size is rough", "VASP supplied the band edges' small steps from the k-mesh to the true extrema, and the spin–orbit shift", "the search could add or remove outer atoms, so the element that meets the contact needn't be the one that usually ends this face"], "electron_barrier_eV": 1.26, "hole_barrier_eV": 1.87, "hse06_band_gap_eV": 3.14, "interface_energy_J_per_m2": 0.97, "interface_energy_with_no_reservoir_J_per_m2": 1.5, "values_are": "means over the cells", "cells_without_a_result": 0, "barrier_standard_error_eV": 0.27, "barrier_standard_error_is": "from the 0.27 eV by which such a contact's cells usually scatter", "chemical_potentials_against_the_elements_eV": {"Si": -0.36, "C": -0.36, "Rh": -0.19, "Bi": -0.19}, "cells": [{"contact_face": "(0001)", "contact_strains_percent": [-1.5, -1.5], "area_angstrom2": 57.4, "formula": "C63Bi16Rh23Si70", "electron_barrier_eV": 1.26, "hole_barrier_eV": 1.87, "interface_energy_J_per_m2": 0.97, "rough_electron_barrier_at_the_opposite_face_eV": 1.0, "k_mesh": [4, 4, 1], "largest_force_eV_per_angstrom": 0.051, "relaxation_settled": true, "thickest_mixed_layer_angstrom": 0.0, "contact_atoms": 39, "contact_atoms_over_3.6_angstrom_from_the_semiconductors": 22, "structure_from_the_learned_potential": {"lattice_angstrom": [[-1.538, 7.991, 0.0], [-6.152, -5.327, 0.0], [-0.034, -2.772, 37.874]], "species": ["Rh", "Rh", "Rh", "Rh", "Bi", "Bi", "Bi", "Bi", "Rh", "Rh", "Rh", "Rh", "Rh", "Rh", "Si", "Si", "Si", "Si", "Si", "Si", "Si", "C", "C", "C", "C", "C", "C", "C", "Si", "Si", "Si", "Si", "Si", "Si", "Si", "C", "C", "C", "C", "C", "C", "C", "Si", "Si", "Si", "Si", "Si", "Si", "Si", "C", "C", "C", "C", "C", "C", "C", "Si", "Si", "Si", "Si", "Si", "Si", "Si", "C", "C", "C", "C", "C", "C", "C", "Si", "Si", "Si", "Si", "Si", "Si", "Si", "C", "C", "C", "C", "C", "C", "C", "Si", "Si", "Si", "Si", "Si", "Si", "Si", "C", "C", "C", "C", "C", "C", "C", "Si", "Si", "Si", "Si", "Si", "Si", "Si", "C", "C", "C", "C", "C", "C", "C", "Si", "Si", "Si", "Si", "Si", "Si", "Si", "C", "C", "C", "C", "C", "C", "C", "Si", "Si", "Si", "Si", "Si", "Si", "Si", "C", "C", "C", "C", "C", "C", "C", "Si", "Si", "Si", "Si", "Si", "Si", "Si", "Rh", "Rh", "Rh", "Rh", "Rh", "Bi", "Bi", "Bi", "Bi", "Rh", "Rh", "Rh", "Rh", "Bi", "Bi", "Bi", "Bi", "Rh", "Rh", "Rh", "Rh", "Bi", "Bi", "Bi", "Bi"], "cartesian_positions_angstrom": [[-3.852, -3.083, -16.945], [-4.567, 0.994, -16.938], [-1.51, 3.548, -16.9], [-0.702, -0.286, -16.938], [-3.041, 5.412, -15.759], [-5.351, -1.267, -15.624], [-2.307, 1.372, -15.399], [-6.102, 2.733, -15.361], [-3.476, -2.105, -13.77], [-1.134, 4.688, -13.752], [-4.57, 0.72, -13.822], [-1.09, -0.666, -13.765], [-6.214, -3.363, -13.697], [-3.5, 3.354, -13.63], [-3.066, 5.351, -12.415], [-1.617, 2.861, -12.34], [-3.018, -0.235, -12.419], [-6.172, 0.445, -12.182], [-4.58, -3.133, -12.154], [-7.381, 2.732, -12.147], [-4.954, 2.573, -12.136], [-3.079, 5.329, -10.48], [-1.554, 2.68, -10.448], [-3.061, -0.032, -10.5], [-4.62, -2.69, -10.357], [-6.153, 0.032, -10.362], [-4.62, 2.627, -10.305], [-6.154, -5.306, -10.307], [-1.55, 4.453, -9.794], [-3.068, 1.746, -9.805], [-4.607, -0.89, -9.806], [-1.54, -0.898, -9.792], [-4.596, 4.426, -9.753], [-6.176, -3.537, -9.736], [-6.162, 1.786, -9.661], [-1.546, 4.442, -7.902], [-3.064, 1.757, -7.906], [-4.608, -0.887, -7.906], [-1.546, -0.897, -7.897], [-6.162, -3.539, -7.863], [-4.604, 4.439, -7.874], [-6.157, 1.776, -7.814], [-4.604, 0.882, -7.238], [-3.07, 3.539, -7.252], [-3.077, -1.776, -7.245], [-6.153, 3.562, -7.224], [-1.539, 0.879, -7.242], [-6.153, -1.764, -7.249], [-1.55, 6.21, -7.231], [-1.536, 0.883, -5.352], [-3.074, 3.545, -5.358], [-6.152, -1.769, -5.357], [-1.545, 6.212, -5.346], [-3.078, -1.775, -5.353], [-4.608, 0.885, -5.35], [-6.151, 3.558, -5.342], [-6.153, -3.548, -4.723], [-1.54, 4.437, -4.721], [-4.614, -0.888, -4.721], [-6.152, 1.775, -4.725], [-1.541, -0.89, -4.719], [-3.072, 1.772, -4.721], [-4.611, 4.44, -4.723], [-6.152, -3.552, -2.836], [-1.538, 4.44, -2.836], [-4.614, -0.888, -2.836], [-6.152, 1.776, -2.836], [-1.538, -0.888, -2.836], [-3.076, 1.776, -2.836], [-4.614, 4.44, -2.836], [-4.614, -2.664, -2.205], [-6.152, 0.0, -2.205], [-3.076, 0.0, -2.205], [-4.614, 2.664, -2.205], [0.0, 0.0, -2.205], [-1.538, 2.664, -2.205], [-3.076, 5.327, -2.205], [-4.614, -2.664, -0.312], [-6.152, 0.0, -0.312], [-3.076, 0.0, -0.312], [-4.614, 2.664, -0.312], [0.0, 0.0, -0.312], [-1.538, 2.664, -0.312], [-3.076, 5.327, -0.312], [-6.152, -3.552, 0.312], [-1.538, 4.44, 0.312], [-4.614, -0.888, 0.312], [-6.152, 1.776, 0.312], [-1.538, -0.888, 0.312], [-3.076, 1.776, 0.312], [-4.614, 4.44, 0.312], [-6.152, -3.552, 2.199], [-1.538, 4.44, 2.199], [-4.614, -0.888, 2.199], [-6.152, 1.776, 2.199], [-1.538, -0.888, 2.199], [-3.076, 1.776, 2.199], [-4.614, 4.44, 2.199], [-1.538, 0.888, 2.83], [-3.076, 3.552, 2.83], [-6.152, -1.776, 2.83], [-1.538, 6.215, 2.83], [-3.076, -1.776, 2.83], [-4.614, 0.888, 2.83], [-6.152, 3.552, 2.83], [-1.537, 0.889, 4.73], [-3.08, 3.553, 4.731], [-6.155, -1.774, 4.727], [-1.535, 6.22, 4.727], [-3.073, -1.78, 4.731], [-4.611, 0.885, 4.727], [-6.148, 3.557, 4.731], [-6.151, -3.549, 5.348], [-1.544, 4.444, 5.342], [-4.613, -0.895, 5.343], [-6.144, 1.781, 5.342], [-1.536, -0.888, 5.348], [-3.077, 1.776, 5.348], [-4.613, 4.44, 5.364], [-1.551, 4.452, 7.234], [-4.615, -0.903, 7.235], [-6.135, 1.785, 7.235], [-1.536, -0.885, 7.243], [-3.075, 1.776, 7.243], [-6.152, -3.549, 7.243], [-4.613, 4.442, 7.282], [-6.151, 0.002, 7.817], [-3.079, -0.003, 7.859], [-7.683, 2.665, 7.86], [-1.539, 2.672, 7.859], [-3.077, 5.348, 7.891], [-4.596, 2.658, 7.891], [-4.628, -2.672, 7.892], [-6.153, 0.002, 9.687], [-3.09, -0.007, 9.741], [-1.539, 2.682, 9.741], [-7.675, 2.659, 9.742], [-3.086, 5.366, 9.815], [-4.579, 2.653, 9.816], [-4.645, -2.688, 9.82], [-4.612, -0.869, 10.343], [-6.166, 1.771, 10.343], [-1.526, 4.432, 10.344], [-4.614, 4.441, 10.43], [-1.537, -0.772, 10.484], [-2.977, 1.721, 10.484], [-6.249, -3.604, 10.487], [-6.152, 0.0, 11.995], [-4.707, 2.57, 12.087], [-2.95, 5.293, 12.085], [-4.628, -2.516, 12.098], [-1.538, 0.894, 12.36], [-3.846, 0.259, 13.567], [-1.395, 7.177, 13.566], [-0.889, 3.188, 13.594], [-4.603, 4.423, 14.065], [-5.289, 2.067, 15.091], [-2.237, 5.038, 15.097], [-4.756, -1.807, 15.108], [-1.538, 0.858, 15.226], [-3.025, 2.651, 16.571], [-6.145, -0.018, 16.67], [-2.324, -1.309, 16.619], [-5.401, -4.053, 16.586], [-5.347, 2.235, 18.016], [-2.328, 4.853, 18.021], [-4.612, -1.828, 18.023], [-1.536, 0.903, 18.1], [-4.608, 4.43, 19.511], [-1.53, 7.075, 19.41], [-3.861, 0.405, 19.451], [-0.755, 3.11, 19.518]]}, "structure_relaxed_in_r2scan": {"lattice_angstrom": [[-1.538, 7.991, 0.0], [-6.152, -5.327, 0.0], [-0.04, -2.823, 37.827]], "species": ["Rh", "Rh", "Rh", "Rh", "Bi", "Bi", "Bi", "Bi", "Rh", "Rh", "Rh", "Rh", "Rh", "Rh", "Si", "Si", "Si", "Si", "Si", "Si", "Si", "C", "C", "C", "C", "C", "C", "C", "Si", "Si", "Si", "Si", "Si", "Si", "Si", "C", "C", "C", "C", "C", "C", "C", "Si", "Si", "Si", "Si", "Si", "Si", "Si", "C", "C", "C", "C", "C", "C", "C", "Si", "Si", "Si", "Si", "Si", "Si", "Si", "C", "C", "C", "C", "C", "C", "C", "Si", "Si", "Si", "Si", "Si", "Si", "Si", "C", "C", "C", "C", "C", "C", "C", "Si", "Si", "Si", "Si", "Si", "Si", "Si", "C", "C", "C", "C", "C", "C", "C", "Si", "Si", "Si", "Si", "Si", "Si", "Si", "C", "C", "C", "C", "C", "C", "C", "Si", "Si", "Si", "Si", "Si", "Si", "Si", "C", "C", "C", "C", "C", "C", "C", "Si", "Si", "Si", "Si", "Si", "Si", "Si", "C", "C", "C", "C", "C", "C", "C", "Si", "Si", "Si", "Si", "Si", "Si", "Si", "Rh", "Rh", "Rh", "Rh", "Rh", "Bi", "Bi", "Bi", "Bi", "Rh", "Rh", "Rh", "Rh", "Bi", "Bi", "Bi", "Bi", "Rh", "Rh", "Rh", "Rh", "Bi", "Bi", "Bi", "Bi"], "cartesian_positions_angstrom": [[-3.84, -3.057, -16.917], [-4.548, 1.088, -16.884], [-1.498, 3.573, -16.81], [-0.685, -0.219, -16.826], [-3.032, 5.463, -15.736], [-5.313, -1.197, -15.621], [-2.319, 1.407, -15.378], [-6.085, 2.79, -15.354], [-3.47, -2.136, -13.775], [-1.125, 4.647, -13.741], [-4.6, 0.775, -13.794], [-1.13, -0.643, -13.747], [-6.189, -3.408, -13.72], [-3.446, 3.318, -13.603], [-3.064, 5.349, -12.417], [-1.568, 2.835, -12.335], [-3.055, -0.254, -12.434], [-6.217, 0.471, -12.182], [-4.566, -3.151, -12.156], [-7.39, 2.719, -12.139], [-4.946, 2.59, -12.135], [-3.078, 5.327, -10.473], [-1.542, 2.674, -10.44], [-3.066, -0.037, -10.503], [-4.626, -2.701, -10.352], [-6.153, 0.033, -10.361], [-4.628, 2.628, -10.3], [-6.151, -5.31, -10.295], [-1.548, 4.45, -9.798], [-3.071, 1.743, -9.816], [-4.61, -0.895, -9.816], [-1.544, -0.9, -9.798], [-4.598, 4.427, -9.752], [-6.175, -3.543, -9.727], [-6.163, 1.782, -9.657], [-1.546, 4.439, -7.899], [-3.066, 1.755, -7.906], [-4.61, -0.889, -7.906], [-1.548, -0.898, -7.894], [-6.163, -3.543, -7.853], [-4.606, 4.437, -7.87], [-6.158, 1.774, -7.809], [-4.605, 0.879, -7.242], [-3.072, 3.536, -7.255], [-3.079, -1.777, -7.248], [-6.154, 3.56, -7.226], [-1.542, 0.878, -7.243], [-6.154, -1.766, -7.251], [-1.554, 6.208, -7.235], [-1.538, 0.882, -5.35], [-3.074, 3.543, -5.357], [-6.152, -1.769, -5.355], [-1.547, 6.21, -5.345], [-3.078, -1.777, -5.353], [-4.608, 0.883, -5.35], [-6.152, 3.556, -5.34], [-6.154, -3.549, -4.724], [-1.54, 4.437, -4.722], [-4.613, -0.889, -4.722], [-6.152, 1.773, -4.725], [-1.542, -0.89, -4.72], [-3.074, 1.771, -4.722], [-4.611, 4.438, -4.724], [-6.152, -3.552, -2.836], [-1.538, 4.44, -2.836], [-4.614, -0.888, -2.836], [-6.152, 1.776, -2.836], [-1.538, -0.888, -2.836], [-3.076, 1.776, -2.836], [-4.614, 4.44, -2.836], [-4.614, -2.664, -2.205], [-6.152, 0.0, -2.205], [-3.076, 0.0, -2.205], [-4.614, 2.664, -2.205], [0.0, 0.0, -2.205], [-1.538, 2.664, -2.205], [-3.076, 5.327, -2.205], [-4.614, -2.664, -0.312], [-6.152, 0.0, -0.312], [-3.076, 0.0, -0.312], [-4.614, 2.664, -0.312], [0.0, 0.0, -0.312], [-1.538, 2.664, -0.312], [-3.076, 5.327, -0.312], [-6.152, -3.552, 0.312], [-1.538, 4.44, 0.312], [-4.614, -0.888, 0.312], [-6.152, 1.776, 0.312], [-1.538, -0.888, 0.312], [-3.076, 1.776, 0.312], [-4.614, 4.44, 0.312], [-6.152, -3.552, 2.199], [-1.538, 4.44, 2.199], [-4.614, -0.888, 2.199], [-6.152, 1.776, 2.199], [-1.538, -0.888, 2.199], [-3.076, 1.776, 2.199], [-4.614, 4.44, 2.199], [-1.538, 0.888, 2.83], [-3.076, 3.552, 2.83], [-6.152, -1.776, 2.83], [-1.538, 6.215, 2.83], [-3.076, -1.776, 2.83], [-4.614, 0.888, 2.83], [-6.152, 3.552, 2.83], [-1.538, 0.89, 4.726], [-3.081, 3.554, 4.726], [-6.156, -1.775, 4.722], [-1.536, 6.221, 4.722], [-3.074, -1.778, 4.727], [-4.611, 0.885, 4.722], [-6.15, 3.556, 4.726], [-6.152, -3.549, 5.35], [-1.544, 4.446, 5.341], [-4.615, -0.894, 5.343], [-6.145, 1.78, 5.343], [-1.538, -0.886, 5.35], [-3.077, 1.777, 5.35], [-4.615, 4.44, 5.364], [-1.55, 4.452, 7.224], [-4.617, -0.9, 7.228], [-6.137, 1.784, 7.228], [-1.538, -0.881, 7.237], [-3.073, 1.777, 7.238], [-6.154, -3.55, 7.239], [-4.615, 4.44, 7.277], [-6.154, 0.002, 7.815], [-3.083, 0.0, 7.865], [-7.684, 2.662, 7.865], [-1.537, 2.675, 7.864], [-3.076, 5.351, 7.886], [-4.596, 2.653, 7.892], [-4.632, -2.67, 7.89], [-6.154, 0.004, 9.682], [-3.099, 0.002, 9.743], [-1.53, 2.689, 9.739], [-7.677, 2.653, 9.744], [-3.081, 5.362, 9.781], [-4.586, 2.652, 9.796], [-4.644, -2.68, 9.798], [-4.624, -0.871, 10.337], [-6.163, 1.767, 10.34], [-1.531, 4.442, 10.336], [-4.616, 4.439, 10.37], [-1.549, -0.767, 10.489], [-2.962, 1.73, 10.501], [-6.248, -3.611, 10.499], [-6.176, -0.008, 12.032], [-4.644, 2.55, 12.05], [-3.022, 5.358, 12.02], [-4.643, -2.576, 12.062], [-1.53, 0.909, 12.391], [-3.849, 0.276, 13.563], [-1.464, 7.124, 13.603], [-0.809, 3.157, 13.651], [-4.588, 4.406, 14.043], [-5.316, 2.045, 15.077], [-2.232, 4.987, 15.161], [-4.692, -1.804, 15.164], [-1.552, 0.814, 15.238], [-3.037, 2.648, 16.556], [-6.141, -0.026, 16.686], [-2.305, -1.346, 16.657], [-5.397, -4.047, 16.557], [-5.352, 2.269, 17.982], [-2.31, 4.842, 18.081], [-4.621, -1.849, 18.057], [-1.508, 0.93, 18.08], [-4.6, 4.432, 19.503], [-1.521, 7.084, 19.407], [-3.843, 0.428, 19.403], [-0.753, 3.103, 19.53]]}}], "notes_on_the_results": {"notes": ["the search could add or remove atoms at the chemical potentials given, as if from a reservoir, and the interface energy includes what that gained; had the two crystals been their only source, with pure elements left over, the same cells would give 1.50 J/m², or less if those elements reacted in turn"]}, "run_times": ["structure search with the learned potential PET-MAD (172 atoms): 1,150 s on 16 vCPUs (AMD EPYC).", "r²SCAN relaxation in our DFT code (172 atoms): 164 s on 16 vCPUs (AMD EPYC).", "r²SCAN single point in our DFT code (172 atoms): 465 s on 16 vCPUs (AMD EPYC)."]}